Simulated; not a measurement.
{"formula": "Ni2RhP", "space_group": "Cmcm", "property": "band gap", "method": {"name": "HSE06, without phonons or spin–orbit coupling", "program": "dft", "known_error": "In our tests HSE06 closed several narrow gaps, of up to 0.3 eV, and an optical one of 0.75 eV. A zero can also be false where the real crystal has a lower symmetry."}, "structure": {"cell": {"a": 3.468, "b": 8.011, "c": 6.631}, "sites": [["Ni", "8f", 0, 0.1467, 0.0575], ["Rh", "4c", 0, 0.4426, 0.25], ["P", "4c", 0, 0.7372, 0.25]], "relaxed_in": "r²SCAN", "starting_structure": "a calculated one from the Alexandria database"}, "values": {"band_gap_eV": 0.0}, "ground_state": {"method": "r²SCAN", "program": "dft", "energy_above_hull_meV_per_atom": 49, "band_gap_eV": 0.0, "magnetic_order": "none"}, "run_times": {"this_property": ["HSE06 single point with band energies (8 atoms, 192 k-points, bands at 9 k-points): 23 s on 16 vCPUs (AMD EPYC)."]}}